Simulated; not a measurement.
{"formula": "La2SiO5", "space_group": "P2_1/c", "property": "Seebeck coefficient against doping and temperature", "of": {"carriers": "electrons"}, "method": {"name": "Boltzmann equation at a constant relaxation time, on r²SCAN's bands with spin–orbit coupling", "program": "The DFT code and BoltzTraP2 26.3.1", "known_error": "In our only tests with gaps over 1 eV in r²SCAN, on three oxides and TiCoSb, whose gaps reach 2.2 eV, it fell short of all 14 measured coefficients, typically by a third. Our checks add no k-points between the lines that a note describes, so a value can occasionally be off by several times what they show, above all where many bands cross near an edge, as in a supercell."}, "notes": ["Each mass is that of one parabolic band with as many electrons and the same conductivity or Seebeck coefficient.", "The values without an axis are for grains of all orientations side by side. In so low a symmetry the axes are the conductivity's principal ones, which are found anew at each doping and temperature.", "While one sign of carrier conducts, the coefficient depends on how the relaxation time changes with energy, and not on its length. The second set of values has scattering in proportion to the density of states, which in doped crystals missed measurements by more, nearly always falling short, and sometimes had the wrong sign.", "Doping only moves the Fermi level in the static crystal's bands, which is crude at 10²¹ per cm³. Phonon drag and polarons are left out, and whether the crystal can be so doped or so heated isn't calculated.", "The remaining notes are on the crystal's structure and ground state.", "The gap in r²SCAN is typically 20 to 30% too narrow, by our tests."], "caution": "Some of these results are doubtful; see the notes after them.", "structure": {"cell": {"a": 9.307, "b": 7.591, "c": 7.023, "beta": 108.86}, "sites": [["La", "4e", 0.0106, 0.125, 0.233], ["La", "4e", 0.3895, 0.1566, 0.0947], ["Si", "4e", 0.299, 0.5755, 0.0421], ["O", "4e", 0.112, 0.1269, 0.9531], ["O", "4e", 0.1207, 0.6313, 0.9944], ["O", "4e", 0.2916, 0.0725, 0.3674], ["O", "4e", 0.3656, 0.0372, 0.7515], ["O", "4e", 0.4087, 0.7412, 0.0529]], "relaxed_in": "r²SCAN", "starting_structure": "a calculated one from the Materials Project"}, "values": {"net_doping_per_cm3": [1e+18, 1e+19, 1e+20, 1e+21], "seebeck_coefficient_microvolt_per_K": {"300 K": [-790, -591, -393, -196], "600 K": [-843, -644, -446, -248], "900 K": [-871, -673, -474, -275]}, "seebeck_coefficient_with_scattering_by_density_of_states_microvolt_per_K": {"300 K": [-687, -489, -292, -112], "600 K": [-793, -595, -397, -206], "900 K": [-838, -640, -442, -245]}, "seebeck_coefficient_by_axis_microvolt_per_K": {"best conducting": {"300 K": [-787, -588, -390, -194], "600 K": [-824, -626, -427, -227], "900 K": [-889, -690, -492, -294]}, "second": {"300 K": [-781, -582, -384, -188], "600 K": [-859, -660, -462, -266], "900 K": [-854, -656, -458, -260]}, "third": {"300 K": [-806, -608, -409, -211], "600 K": [-849, -651, -452, -252], "900 K": [-868, -670, -471, -270]}}, "conductivity_over_relaxation_time_1e18_per_ohm_m_s": {"300 K": [0.00088, 0.0088, 0.087, 0.78], "600 K": [0.00058, 0.0058, 0.058, 0.55], "900 K": [0.00044, 0.0044, 0.044, 0.42]}, "conductivity_over_relaxation_time_by_axis_1e18_per_ohm_m_s": {"best conducting": {"300 K": [0.0011, 0.011, 0.11, 0.97], "600 K": [0.00067, 0.0066, 0.066, 0.62], "900 K": [0.00049, 0.0049, 0.049, 0.48]}, "second": {"300 K": [0.00087, 0.0087, 0.085, 0.75], "600 K": [0.00059, 0.0059, 0.059, 0.56], "900 K": [0.00046, 0.0046, 0.046, 0.44]}, "third": {"300 K": [0.00067, 0.0067, 0.066, 0.62], "600 K": [0.00049, 0.0049, 0.048, 0.47], "900 K": [0.00037, 0.0037, 0.037, 0.36]}}, "fermi_level_above_the_conduction_band_bottom_eV": {"300 K": [-0.18, -0.12, -0.06, 0.0], "600 K": [-0.42, -0.3, -0.18, -0.06], "900 K": [-0.67, -0.49, -0.31, -0.13]}, "conductivity_mass_in_electron_masses": {"300 K": [32, 32, 33, 36], "600 K": [48, 49, 49, 51], "900 K": [64, 64, 64, 66]}, "seebeck_mass_in_electron_masses": {"300 K": [9.9, 9.9, 9.9, 9.3], "600 K": [7.5, 7.5, 7.5, 7.2], "900 K": [6.2, 6.2, 6.2, 6.0]}, "highest_power_factor_over_relaxation_time_1e10_W_per_m_K2_s": {"300 K": 3.0, "600 K": 3.4, "900 K": 3.2}, "doping_at_that_power_factor_per_cm3": {"300 K": 1e+21, "600 K": 1e+21, "900 K": 1e+21}, "seebeck_coefficient_at_that_power_factor_microvolt_per_K": {"300 K": -196, "600 K": -248, "900 K": -275}, "gap_of_these_bands_eV": 5.1}, "ground_state": {"method": "r²SCAN", "program": "dft", "energy_above_hull_meV_per_atom": 0, "magnetic_order": "none"}, "notes_on_the_results": {"notes": ["The electrons are so heavy that they may hop rather than move in bands, which the calculation assumes.", "The bands have a gap of 5.10 eV, against a gap of 5.10 eV without spin–orbit coupling. r²SCAN puts empty f bands too low and filled ones too high, so these results would be unreliable if the narrow f bands of La lay near a band edge, which this calculation doesn't tell.", "Within 0.3 eV of their bottom, the conduction bands have minima at Γ (one valley), at Γ (one valley, 0.04 eV higher), at the zone-boundary point k = (0.5, 0.5, −0.5) (one valley, shared by 2 bands, 0.13 eV higher), at the zone-boundary point k = (0, 0.5, 0.5) (one valley, shared by 2 bands, 0.23 eV higher) and further off at other points. Here k is in the reciprocal axes of the conventional cell. Valleys with a barrier of under 15 meV between them count as one. Where two bands cross, the interpolation can make the crossing look like a valley.", "The sums count the calculated bands' states within 1.2 eV of the band edges, with BoltzTraP2's limit on the Fermi function's argument (fd._FD_XMAX) set to 60. For the second set, our script finds the mean squared velocity at each energy in bins of 0.005 meV, on up to eight randomly shifted k-meshes. Some of the higher conduction bands in that range were left out, which can make the values at 900 K slightly off.", "BoltzTraP2 interpolated the bands from 148 k-points that symmetry leaves distinct, and misses further points near the edges by about 1 meV. The crystal's lattice planes lie up to 8.8 Å apart, so each k-point near a band edge was put on a line of 12 across the zone, at right angles to those planes. As a check, the sums were repeated with lines of half as many, and with a Fourier series that is smoother from one line to the next, each time with other random shifts. That changes the given tables of Seebeck coefficients and conductivities by 2% or less, with a coefficient's size taken as at least 86 μV/K and at most 500.", "The highest power factor is sought among the dopings of 10¹⁷ to 10²¹ per cm³ that give the coefficient the carriers' own sign, and leave the Fermi level within 0.5 eV of the gap. At 300, 600 and 900 K it is still rising at one of those limits.", "The remaining notes are on the crystal's structure and ground state.", "Learned potentials relaxed some other structures of this formula and put them higher, and DFT didn't calculate them, so one may still be lower."]}, "run_times": {"this_property": ["r²SCAN+SOC single point with band energies, 3 runs (32 atoms, 24 k-points): from 59 s (bands at 32 k-points) to 4.6 min (bands at 112 k-points) on 16 vCPUs, summing to 6.5 min.", "BoltzTraP2, band interpolation and Boltzmann transport, 3 runs (32 atoms, 52 bands): from 38 s (76 irreducible k-points) to 43 s (148 irreducible k-points) on 4 vCPUs (AMD EPYC), summing to 2.0 min.", "BoltzTraP2, band interpolation and search for valleys (32 atoms, 52 bands, 42 irreducible k-points): 2 s on 4 vCPUs (AMD EPYC).", "Together these used 1.9 vCPU-hours."]}}